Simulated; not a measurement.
{"formula": "SrTaSbO6", "space_group": "P-31c", "property": "band gap under pressure", "method": {"name": "r²SCAN, from cells of slightly less and more volume with the shape and atoms relaxed, at 0 K", "program": "dft", "known_error": "In our tests of r²SCAN on nine mostly stiff crystals without moments, the gap's dE/d ln V was on average 1.0 eV from the measured one and its dE/dP 7 meV per GPa, though a soft crystal's error per GPa can be many times that."}, "notes": ["The slopes leave out spin–orbit coupling, which can change them.", "The remaining notes are on the crystal's structure and ground state.", "In a wide-gap oxide of Ti, V, Nb, Ta, Mo or W, the gap in r²SCAN is typically 0 to 15% below the measured edge of absorption, by our tests."], "caution": "Some of these results are doubtful; see the notes after them.", "values": {"gap_slope_with_pressure_meV_per_GPa": null, "gap_slope_with_log_volume_eV": null, "least_direct_gap_slope_with_log_volume_eV": null, "hydrostatic_bulk_modulus_GPa": 87.3}, "structure": {"cell": {"a": 5.327, "c": 10.644}, "sites": [["Sr", "2b", 0, 0, 0], ["Ta", "2c", "1/3", "2/3", 0.25], ["Sb", "2d", "2/3", "1/3", 0.25], ["O", "12i", -0.0009, 0.3811, 0.1468]], "relaxed_in": "r²SCAN", "starting_structure": "a calculated one from the Alexandria database"}, "ground_state": {"method": "r²SCAN", "program": "dft", "energy_above_hull_meV_per_atom": 54, "band_gap_eV": 3.77, "band_gap_with_spin_orbit_eV": 3.76, "magnetic_order": "none"}, "notes_on_the_results": {"notes": ["With 2% less and more volume (steps of 0.02 in ln V), and the shape and atoms relaxed, the pressure changes by +1.82 and −1.67 GPa, which is a bulk modulus of 87.3 GPa. Each 1% of volume changes a by 0.14% and c by 0.73%.", "The r²SCAN gap changes by +36 meV when squeezed and by −48 meV when stretched. Those make no single slope. The squeezed side alone gives a dE/d ln V of −1.80 eV and the stretched side −2.38, and neither counts as a result.", "The least direct gap changes by +42 meV when squeezed and by −53 meV when stretched. Those make no single slope. The squeezed side alone gives a dE/d ln V of −2.09 eV and the stretched side −2.64, and neither counts as a result."]}, "run_times": {"this_property": ["r²SCAN relaxation in a fixed cell, 5 runs (18 atoms, 196 k-points): from 7 s (1 step) to 25 s (4 steps) on 16 vCPUs, summing to 63 s.", "r²SCAN single point with band energies, 3 runs (18 atoms, 48 k-points, bands at 31 k-points): 10 to 11 s each on 4 vCPUs (AMD EPYC), summing to 31 s.", "Together these used 19 vCPU-minutes."]}}